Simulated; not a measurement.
{"formula": "SrLaGa3", "space_group": "Cmcm", "property": "Bader charges", "method": {"name": "r²SCAN, with Bader's analysis of the density", "program": "our DFT code", "known_error": "In our tests on over 100 crystals, our DFT code's and VASP's mean charges of an element differed by 0.01 e in the median, and by about 0.3 e at most, in perchlorates, where our DFT code's match a calculation with all the electrons."}, "notes": ["Sites are numbered by element in the order of the structure's list, and are given only where an element's atoms differ by 0.05 e or more.", "A Bader charge is not an oxidation state: in a salt it's usually smaller, and in an alloy it also counts how the atoms share the space.", "Our own script averages the atoms' charges, and gives any maximum of the density on a bond between two like atoms of a non-metal or metalloid to those atoms.", "Electrons between the atoms, as in an electride, count as an atom's unless the density has a maximum there."], "values": {"mean_charges_e": {"Sr": 1.3, "La": 1.48, "Ga": -0.92}, "charges_of_unlike_sites_e": {"Ga1": -1.23, "Ga2": -0.76, "Ga3": -0.78}, "mean_basin_volumes_Å3": {"Sr": 22.9, "La": 24.7, "Ga": 28.6}}, "structure": {"cell": {"a": 4.526, "b": 27.284, "c": 4.322}, "sites": [["Sr", "4c", 0, 0.201, 0.25], ["La", "4c", 0, 0.9323, 0.25], ["Ga", "4c", 0, 0.3371, 0.25], ["Ga", "4c", 0, 0.523, 0.25], ["Ga", "4c", 0, 0.6138, 0.25]], "relaxed_in": "r²SCAN", "starting_structure": "a calculated one from the Alexandria database"}, "ground_state": {"method": "r²SCAN", "program": "our DFT code", "energy_above_hull_meV_per_atom": 11, "magnetic_order": "none"}, "run_times": {"this_property": ["Our DFT code, r²SCAN single point with Bader charges (10 atoms, 336 k-points): 44 s on 4 vCPUs (AMD EPYC)."]}}